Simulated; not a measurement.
{"formula": "ScNi5Al4", "space_group": "P4/mmm", "property": "optical response and colour of a metal", "method": {"name": "r²SCAN", "program": "dft", "known_error": "In our tests on 21 metals, its reflectance near 633 nm missed the measured one by 4 percentage points in the median, but by 19 to 28 in copper, TiN and AuAl₂, and in an earlier test by 38 in VN."}, "notes": ["The spectrum is that of independent particles, without local fields or spin–orbit coupling. The free electrons' damping isn't calculated, but taken as 0.1 eV. The transitions between bands are smeared by 0.1 eV, and their lifetimes, which would smooth peaks and dips, are left out.", "A reflectance is a flat surface's at normal incidence, and the colour is that of its mirror reflection in daylight. They and ε are means over polarisations. The film is free-standing and has that mean ε, and the sunlight is AM1.5G. The sphere is far smaller than the wavelength, and a value for a range is a mean over photon energy.", "The lowest plasmon is taken as the first energy at which ε₁ rises through zero with an ε₂ under 2, or under 5 if that zero is sharp. The strongest peak of energy loss can lie far higher. Over 8 eV ε₁ often grazes zero, so the plasmon can be many eV wide, and another zero could have counted. Its energy hasn't been tested against measurement."], "structure": {"cell": {"a": 2.894, "c": 14.875}, "sites": [["Sc", "1a", 0, 0, 0], ["Ni", "1d", 0.5, 0.5, 0.5], ["Ni", "2h", 0.5, 0.5, 0.1238], ["Ni", "2h", 0.5, 0.5, 0.3121], ["Al", "2g", 0, 0, 0.2146], ["Al", "2g", 0, 0, 0.4056]], "relaxed_in": "r²SCAN", "starting_structure": "a calculated one from the Alexandria database"}, "values": {"unscreened_plasma_energy_of_free_electrons_eV": 5.94, "least_unscreened_plasma_energy_over_polarisations_eV": 4.79, "polarisation_of_plasmon_and_onset": "across c", "lowest_plasmon_eV": 17.09, "interband_onset_eV": null, "reflectance_percent": {"450 nm": 42, "550 nm": 39, "633 nm": 42, "650 nm": 44}, "permittivity_at_633_nm": {"ε1": -0.88, "ε2": 8.8}, "interband_ε2": {"0.5 eV": 40, "0.75 eV": 38, "1 eV": 21, "1.25 eV": 12, "1.5 eV": 9.1, "2 eV": 8.6, "3 eV": 10, "5 eV": 8.5}, "plasmonic_quality_−ε1/ε2_at_633_nm": 0.1, "colour_CIELAB": {"L*": 69, "a*": 3, "b*": -2, "C*": 4}, "sunlight_absorbed_by_an_opaque_piece_percent": 40, "daylight_through_a_10_nm_film_percent": 41, "width_of_hyperbolic_range_eV": 0.0, "absorption_of_a_small_sphere_in_water_um2_per_um3": {"400 to 700 nm": 21, "700 to 1350 nm": 7.8}, "mean_interband_ε2_from_800_to_2500_nm": 23}, "ground_state": {"method": "r²SCAN", "program": "dft", "energy_above_hull_meV_per_atom": 32, "magnetic_order": "none"}, "notes_on_the_results": {"notes": ["The free electrons' plasma energy is 5.94 eV (6.4 across c and 4.8 along c). The plasmon is given for light polarised across c, where the crystal conducts best. That polarisation's ε₁ first rises through zero at 2.00 eV, but with an ε₂ of 9.4 that is too damped to count as a plasmon. The lowest zero that is sharp, or has little loss, is the plasmon at 17.09 eV.", "Up to 8 eV, the mean ε₂ of the transitions between bands has local peaks of 11 at 2.6 eV and 13 at 4.5 eV. For light polarised across c, the ε₂ of the transitions between bands is already over 1 at 0.3 eV, the lowest energy that is looked at, so no onset is given. A clear window, in which it stays under 1 just above the plasmon, is looked for only where the plasmon lies under 5 eV.", "Between 0.5 and 5 eV, a small sphere of it in water absorbs with its most prominent peak at 1.84 eV, where its cross-section for each volume is 24 μm² per μm³ and ε is −3.8 + 7.2i for the polarisation that absorbs most. By 5 eV that cross-section has risen further, to 55. The sphere's plasmon needs ε₁ near −3.5 and a small ε₂.", "From 4.54 eV to 5.35 eV, ε₁ is negative for one polarisation and positive for another, and that is the widest of several such stretches. But to count as hyperbolic it has to be larger in size than ε₂ in both, and no such range is 0.05 eV wide. Within that stretch it comes nearest at 4.92 eV, where ε is −2.3 + 8.9i across c and 2.2 + 8.5i along c."]}, "run_times": {"this_property": ["r²SCAN single point with independent-particle optics (10 atoms, 484 k-points, 242-point k-mesh for the optics, 131 bands, k·p interpolation between the k-points): 2.0 min on 4 vCPUs (AMD EPYC)."]}}